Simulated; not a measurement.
{"formula": "Y3Ni2Si4", "space_group": "C2/m", "property": "orbital make-up of the electronic states", "method": {"name": "r²SCAN, with Löwdin's projections of the states", "program": "our DFT code", "known_error": "In our tests on 61 crystals, our DFT code and VASP agreed within 0.05 eV on a centre and 1 point on a share nine times in ten, but another choice of orbitals often changes a share by 10 to 60% of itself, and typically moves a centre by 0.1 eV, or by 0.3 for an early metal's d and 0.7 for a metal's p."}, "notes": ["Our DFT code projects the states on free atoms' orbitals, made orthogonal by Löwdin's method, and our own script averages over energy, so counts and shares are approximate.", "A shell's centre is the mean energy of the middle 80% of its filled states, over all its element's atoms, and its marks are the means around their 10% and 90% points. Its count includes its share of the bonds, so a formally empty shell has one too.", "Energies are from the Fermi level, and states are counted down to −12 eV, or −17 for Y 4d and Si 3p. A shell may have gaps between its marks, so its centre is a mean and needn't be a level. Weight in a distant band can pull a mark far out, and the centre too.", "Densities of states are of both spins, and are converged to about 5%, except beside narrow peaks and in dips. Those at the Fermi level are averaged over about 0.1 eV, so beside a steep edge they take in its tail.", "The rest of the states lies in shells that aren't named, such as most elements' outer s, or in no orbital, as between the atoms. Most metals' empty p shells aren't projected on, so their neighbours' counts and shares take in part of that weight.", "The d shell of Y is wide enough to take in part of the neighbours' states, so its weight in the filled states and at the Fermi level can be too high."], "structure": {"cell": {"a": 10.343, "b": 4.056, "c": 7.907, "beta": 105.85}, "sites": [["Y", "2a", 0, 0, 0], ["Y", "4i", 0.3779, 0, 0.3069], ["Ni", "4i", 0.3138, 0, 0.6441], ["Si", "4i", 0.0984, 0, 0.4102], ["Si", "4i", 0.2824, 0, 0.9258]], "relaxed_in": "r²SCAN", "starting_structure": "a calculated one from the Alexandria database"}, "values": {"filled_shells": {"Y 4d": {"electrons_per_atom": 2.2, "centre_eV": -2.64, "lower_mark_eV": -7.7, "upper_mark_eV": -0.3}, "Ni 3d": {"electrons_per_atom": 8.9, "centre_eV": -2.2, "lower_mark_eV": -3.5, "upper_mark_eV": -0.9}, "Si 3p": {"electrons_per_atom": 3.0, "centre_eV": -3.11, "lower_mark_eV": -6.0, "upper_mark_eV": -0.9}}, "states_at_the_fermi_level_per_eV_per_atom": 0.5, "mean_states_per_eV_per_atom_in_ranges_from_the_fermi_level": {"−1.5 to 0 eV": 0.64, "−0.3 to 0 eV": 0.61, "0 to 0.3 eV": 0.44, "0 to 1.5 eV": 0.38}, "shares_at_the_fermi_level_percent": {"Y 4d": 43, "Ni 3d": 26, "Si 3p": 23, "the rest": 8}, "states_at_the_fermi_level_per_eV_per_atom_of_its_element": {"Y 4d": 0.65, "Ni 3d": 0.59, "Si 3p": 0.26}}, "ground_state": {"method": "r²SCAN", "program": "our DFT code", "energy_above_hull_meV_per_atom": 62, "magnetic_order": "none"}, "notes_on_the_results": {"notes": ["Within 1.5 eV of the Fermi level the density of states, per eV and atom and averaged over about 0.1 eV, is highest (0.80) at the lower end of that range. Within 1.5 eV of the Fermi level it is lowest (0.23) at +1.40 eV.", "The remaining notes are on the crystal's structure and ground state.", "Another structure of this formula, one built by analogy with a form of Y₃Ni₂Ga₄, in space group C2/m too but with its atoms arranged differently, lies 55 meV per atom below the crystal."]}, "run_times": {"this_property": ["Our DFT code, r²SCAN single point with density of states (9 atoms, 500 k-points, 2,916-point k-mesh for the density of states): 1.9 min on 16 vCPUs (Intel Xeon)."]}}